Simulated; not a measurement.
{"formula": "BaLaGaS4", "space_group": "P2_1/m", "property": "electronic permittivity and Born charges", "method": {"name": "HSE06 perturbation theory, with the ions held, on the structure from r²SCAN+rVV10", "program": "dft", "known_error": "In our tests of HSE06 on 19 crystals without moments, the electronic permittivity was typically 2% from the measured one, and at worst 35% too low."}, "notes": ["The indices and the reflectance, at normal incidence, hold well below the gap and above the vibrations, and the polarisability is by Clausius and Mossotti's relation. A single permittivity is a mean over directions, and the single index and the reflectance follow from the mean electronic permittivity. The principal indices are listed lowest first, and the birefringence is their spread.", "Tensors have x along a and y in the plane of a and b, and a Born tensor is that of the atom at its site's listed position, with a row for each direction of the field. An element's sites are numbered in the structure's order.", "The remaining notes are on the crystal's structure and ground state.", "The gap in r²SCAN+rVV10 is typically 20 to 30% too narrow, by our tests."], "caution": "Some of these results are doubtful; see the notes after them.", "structure": {"cell": {"a": 6.636, "b": 6.661, "c": 8.529, "beta": 108.08}, "sites": [["Ba", "2e", 0.2369, 0.25, 0.4342], ["La", "2e", 0.2712, 0.25, 0.9452], ["Ga", "2e", 0.723, 0.25, 0.8125], ["S", "2e", 0.9171, 0.25, 0.6379], ["S", "2e", 0.9212, 0.25, 0.0805], ["S", "4f", 0.4923, 0.5087, 0.7655]], "relaxed_in": "r²SCAN+rVV10", "starting_structure": "a calculated one from the Alexandria database"}, "values": {"electronic_permittivity": 5.13, "refractive_index": 2.27, "principal_refractive_indices": [2.223, 2.265, 2.309], "birefringence": 0.086, "reflectance_below_the_gap": 0.15, "electronic_polarisability_Å3_per_formula_unit": 24.8, "electronic_permittivity_tensor": [[5.29, 0, -0.11], [0, 5.13, 0], [-0.11, 0, 4.98]], "born_charges_e": [{"site": "Ba", "mean": 2.95, "tensor": [[2.55, 0, -0.06], [0, 2.55, 0], [-0.24, 0, 3.76]]}, {"site": "La", "mean": 3.79, "tensor": [[4.48, 0, -0.33], [0, 3.68, 0], [0.02, 0, 3.2]]}, {"site": "Ga", "mean": 2.22, "tensor": [[2.56, 0, 0.07], [0, 2.13, 0], [-0.17, 0, 1.95]]}, {"site": "S1", "mean": -2.26, "tensor": [[-2.7, 0, 0.25], [0, -1.67, 0], [0.44, 0, -2.41]]}, {"site": "S2", "mean": -2.28, "tensor": [[-2.5, 0, -0.24], [0, -1.98, 0], [-0.31, 0, -2.36]]}, {"site": "S3", "mean": -2.21, "tensor": [[-2.19, -0.25, 0.15], [-0.22, -2.36, -0.2], [0.13, -0.15, -2.07]]}]}, "ground_state": {"method": "r²SCAN+rVV10", "program": "dft", "energy_above_hull_meV_per_atom": 4, "magnetic_order": "none"}, "notes_on_the_results": {"notes": ["The structure's stability wasn't tested in HSE06. In r²SCAN+rVV10 a vibration at Γ is imaginary, at 55i cm⁻¹."]}, "run_times": {"this_property": ["HSE06 single point (14 atoms, 18 k-points): 10 s on 16 vCPUs (AMD EPYC).", "HSE06 DFPT permittivity and Born charges with their ground state (14 atoms, 18 k-points, further k-points of its own for the field's response): 4.5 min on 32 vCPUs (AMD EPYC).", "Together these used 2.4 vCPU-hours."]}}